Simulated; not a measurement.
{"formula": "Y2Co3NiAs4", "space_group": "P-4m2", "property": "electric field gradients and quadrupole couplings", "method": {"name": "r²SCAN", "program": "our DFT code", "known_error": "In our tests on 74 crystals, none a known magnet or with a U, 83 quadrupole couplings lay typically 10% from the measured ones, but small ones can be far off, and in four salts with nearly degenerate d orbitals Fe's Mössbauer splittings were mostly 1.6 to 3 times too large."}, "notes": ["The gradients are for atoms at rest. Vzz is the tensor's principal value of largest size. A coupling is the size of eQVzz/h, for the isotope's tabulated quadrupole moment Q (Stone, IAEA, INDC(NDS)-0833, 2021). A site's number counts its element's sites in the structure's order.", "The gradient at Ni is less sure than the known error says. In our repeats of gradients over 0.3 × 10²¹ V/m² that passed our other checks, our DFT code's and VASP's sizes differed by over a quarter at 17 of 48 sites of Ni and 12 of 44 of Ir, against 4% of all others.", "At Y, Co1, Co2 and Ni, a coarser mesh of k-points may change the gradient by up to a quarter, or by 0.04 × 10²¹ V/m² where it is small.", "The gradients are those of the magnetic state, whose order, uneven filling of the orbitals or slight distortion can give a site a gradient or an asymmetry that the structure's symmetry forbids. Where it makes a site's atoms differ, the largest is given. An NQR line leaves out the hyperfine field of that order, which would split it.", "The remaining notes are on the crystal's structure and ground state.", "r²SCAN puts the magnetic metals Cr, Fe and Co too low in energy beside many of their compounds, so one that has been made can seem unstable, most of all where that element is among its competing phases.", "r²SCAN can give a metal moments that are too large, or that the real one lacks, and can choose the wrong order."], "caution": "The crystal's structure or ground state is in some doubt; see the notes after the results.", "values": {"sites": {"Y": {"Vzz_1e21_V_per_m2": -0.28, "asymmetry": 0.06}, "Co1": {"Vzz_1e21_V_per_m2": -5.56, "asymmetry": 0.0, "isotope": "59Co", "quadrupole_coupling_size_MHz": 56.5, "highest_NQR_line_MHz": 12.1}, "Co2": {"Vzz_1e21_V_per_m2": -3.68, "asymmetry": 0.03, "isotope": "59Co", "quadrupole_coupling_size_MHz": 37.4, "highest_NQR_line_MHz": 8.01}, "Ni": {"Vzz_1e21_V_per_m2": -3.25, "asymmetry": 0.0, "isotope": "61Ni", "quadrupole_coupling_size_MHz": 12.7, "highest_NQR_line_MHz": 6.36}, "As1": {"Vzz_1e21_V_per_m2": -7.14, "asymmetry": 0.0, "Vzz_axis": "along c", "isotope": "75As", "quadrupole_coupling_size_MHz": 53.7, "highest_NQR_line_MHz": 26.8}, "As2": {"Vzz_1e21_V_per_m2": -7.78, "asymmetry": 0.0, "Vzz_axis": "along c", "isotope": "75As", "quadrupole_coupling_size_MHz": 58.5, "highest_NQR_line_MHz": 29.3}, "As3": {"Vzz_1e21_V_per_m2": -2.14, "asymmetry": 0.58, "Vzz_axis": "along c (towards a neighbouring Co)", "isotope": "75As", "quadrupole_coupling_size_MHz": 16.1, "highest_NQR_line_MHz": 8.47}}}, "structure": {"cell": {"a": 4.084, "c": 9.35}, "sites": [["Y", "2g", 0, 0.5, 0.2527], ["Co", "1a", 0, 0, 0], ["Co", "2g", 0, 0.5, 0.6134], ["Ni", "1b", 0.5, 0.5, 0], ["As", "1c", 0.5, 0.5, 0.5], ["As", "1d", 0, 0, 0.5], ["As", "2g", 0, 0.5, 0.8612]], "relaxed_in": "r²SCAN", "starting_structure": "a calculated one from the Alexandria database"}, "ground_state": {"method": "r²SCAN", "program": "our DFT code", "energy_above_hull_meV_per_atom": 88, "magnetic_order": "antiferromagnetic", "kind_of_order_is_decided_in_this_method": false}, "notes_on_the_results": {"notes": ["By Löwdin's projections, As1's p orbital along the axis of Vzz holds 1.34 electrons, and the two across it 1.16 each on average; As2's p orbital along the axis of Vzz holds 1.34 electrons, and the two across it 1.16 each on average; As3's p orbital along the axis of Vzz holds 1.30 electrons, and the two across it 1.32 each on average. These counts move charge from anions to cations, so they compare only between sites with like neighbours, and to about 0.03 electron. In our tests an imbalance of under 0.2 electron followed the gradient poorly.", "The remaining notes are on the crystal's structure and ground state.", "The magnetic order is undecided, since the lowest states are too close to rank with confidence."]}, "run_times": {"this_property": ["Our DFT code, r²SCAN single point with electric field gradients, 2 runs (20 atoms, spin-polarised): 62 s (288 k-points) and 2.2 min (676 k-points) on 16 vCPUs (AMD EPYC).", "Our DFT code, r²SCAN single point (20 atoms, 288 k-points, spin-polarised): 1.7 min on 16 vCPUs (AMD EPYC).", "Together these used 79 vCPU-minutes."]}}